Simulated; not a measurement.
{"formula": "C8H18N10S2", "space_group": "P-1", "property": "relaxed structure and formation energy", "method": {"name": "r²SCAN+rVV10", "program": "dft", "known_error": "On molecular and organic crystals with hydrogen in our tests, none with a Hubbard U, it put 14 formation energies 0.1 eV per atom below their measured enthalpies, and made volumes 5% too small, on average. Its competing phases and elements may have used any of our builds. Put on one zero, their energies agreed within 0.13 meV per atom in nine of ten, but about one magnetic run in fifty ended in another state."}, "notes": ["The hull is built from a list of measured and predicted phases of these elements, in the same method. Most of those were relaxed by a learned potential and then loosely by DFT, which in a few left the potential's cell as it was.", "The formation energy leaves out zero-point energy, which matters with so much hydrogen.", "The cohesive energy is relative to free atoms, and not to free molecules.", "An organic compound can lie far above the hull and still keep, since its bonds change only over high barriers.", "The groups are judged by their atoms' distances, and leave out bonds to metals.", "A label such as C1 counts that element's sites, in the structure's order.", "The formation energy is relative to graphite, H₂ molecules, N₂ molecules and orthorhombic S₈.", "Our list of phases has no other structure of this formula, so none was compared.", "In a crystal of molecules, the gap in r²SCAN+rVV10 was typically 35 to 45% narrower than by G₀W₀ in our tests."], "structure": {"cell": {"a": 5.739, "b": 7.484, "c": 8.993, "alpha": 113.49, "beta": 97.4, "gamma": 99.4}, "sites": [["C", "2i", 0.1391, 0.0758, 0.3218], ["C", "2i", 0.2285, 0.7739, 0.5382], ["C", "2i", 0.2376, 0.8841, 0.8728], ["C", "2i", 0.2761, 0.5253, 0.1219], ["H", "2i", 0.0193, 0.9272, 0.2745], ["H", "2i", 0.1104, 0.7202, 0.4165], ["H", "2i", 0.1347, 0.8692, 0.9626], ["H", "2i", 0.2382, 0.1254, 0.4485], ["H", "2i", 0.2627, 0.0812, 0.2409], ["H", "2i", 0.3013, 0.039, 0.8926], ["H", "2i", 0.3228, 0.9307, 0.585], ["H", "2i", 0.352, 0.6766, 0.5336], ["H", "2i", 0.3845, 0.8088, 0.8734], ["N", "2i", 0.05, 0.4395, 0.0174], ["N", "2i", 0.3856, 0.4149, 0.1821], ["N", "2i", 0.391, 0.2842, 0.7252], ["N", "2i", 0.4122, 0.713, 0.1784], ["N", "2i", 0.4072, 0.4625, 0.7216], ["S", "2i", 0.0381, 0.7477, 0.6741]], "relaxed_in": "r²SCAN+rVV10", "before_relaxation": {"source": "a measured one from the Crystallography Open Database", "space_group": "P-1", "cell": {"a": 5.903, "b": 7.459, "c": 9.254, "alpha": 113.6, "beta": 98.37, "gamma": 99.02}, "sites": [["C", "2i", 0.1196, 0.0737, 0.3256], ["C", "2i", 0.2405, 0.7738, 0.547], ["C", "2i", 0.2429, 0.8865, 0.8709], ["C", "2i", 0.2696, 0.5244, 0.124], ["H", "2i", 0.0148, 0.9406, 0.289], ["H", "2i", 0.1461, 0.7292, 0.4372], ["H", "2i", 0.1551, 0.8877, 0.9532], ["H", "2i", 0.2124, 0.1169, 0.4356], ["H", "2i", 0.2259, 0.0664, 0.2524], ["H", "2i", 0.3054, 0.0251, 0.8883], ["H", "2i", 0.3252, 0.9149, 0.589], ["H", "2i", 0.354, 0.6903, 0.5443], ["H", "2i", 0.3735, 0.822, 0.879], ["N", "2i", 0.0436, 0.4382, 0.0181], ["N", "2i", 0.3674, 0.4118, 0.1842], ["N", "2i", 0.403, 0.2902, 0.7257], ["N", "2i", 0.4048, 0.7098, 0.1772], ["N", "2i", 0.4252, 0.467, 0.7208], ["S", "2i", 0.0518, 0.7499, 0.675]]}}, "values": {"formation_energy_eV_per_atom": 0.047, "energy_above_hull_meV_per_atom": 305, "cohesive_energy_eV_per_atom": 4.11, "band_gap_eV": 2.21, "gap_is_direct": false, "least_direct_gap_eV": 2.3, "density_g_per_cm3": 1.55, "volume_Å3_per_atom": 8.98, "magnetic_order": "none", "covalent_groups_of_non_metals_per_formula_unit": {"C3H9S": 2, "C2N10": 1}, "dimensions_of_bonding": 0, "is_polar": false, "nearest_neighbours_Å": {"C–H": 1.09, "N–N": 1.26, "C–N": 1.35, "C–S": 1.78}, "neighbours": {"C1, C2 and C3": "3 H at 1.09 Å and 1 S at 1.78 to 1.79 Å", "C4": "3 N (2 at 1.35 and 1 at 1.38 Å)", "H1, H2, H3, H4, H5, H6, H7, H8 and H9": "1 C at 1.09 Å", "N1, N2 and N4": "1 N at 1.26 to 1.32 Å and 1 C at 1.35 to 1.38 Å (N–N–C 104 to 115°)", "N3 and N5": "2 N at 1.32 to 1.34 Å (109 to 110° apart)", "S": "3 C (1 at 1.78 and 2 at 1.79 Å)"}, "lowest_mixture_of_other_formulas": [{"formula": "C3H6N6", "space_group": "P2_1/c", "share_of_atoms": 0.482, "formation_energy_eV_per_atom": -0.23}, {"formula": "(NH4)2S", "space_group": "Fm-3m", "share_of_atoms": 0.338, "formation_energy_eV_per_atom": -0.377, "structure_is_from": "OQMD"}, {"formula": "C", "share_of_atoms": 0.114}, {"formula": "(NH4)2S5", "space_group": "P2_1/c", "share_of_atoms": 0.066, "formation_energy_eV_per_atom": -0.3, "structure_is_from": "the Materials Project"}], "energy_above_that_mixture_meV_per_atom": 305}, "measured": ["Measured at 173 K: a = 5.903 Å, b = 7.459 Å, c = 9.254 Å, α = 113.60°, β = 98.37° and γ = 99.02° (Laus et al., Crystals, 2012; COD 1508431). The relaxed volume is 4.9% smaller. In the measured cell, the relaxed fractional coordinates put every atom but H within 0.13 Å of its measured place, and every H within 0.29 Å. A measured place of H is often rough, above all where it was found with X-rays, which hardly see H and put it too near the atom that it is bonded to.", "Measured: volume 9.44 Å³/atom (173 K, diffraction)."], "notes_on_the_results": {"notes": ["DFT reaches this structure both by itself and after a learned potential has taken the relaxation's first steps. No distortion of lower symmetry was looked for, except any that an order of spins or orbitals brings, so the crystal may be unstable against one.", "The strongest bonds, judged by their lengths, form separate C₃H₉S and C₂N₁₀ groups, and the shortest contact between those is H–N at 2.24 Å. Between atoms other than H it is N–S at 3.19 Å.", "The relaxed crystal is itself among the listed phases, and the Materials Project or the COD lists a sample in its space group.", "No moments survive from a start with parallel spins.", "The band gap is indirect, from the zone-boundary point k = (0.5, −0.5, 0.5) to the zone-boundary point k = (0, 0, 0.5). The least direct gap lies at the zone-boundary point k = (0, 0, 0.5). Here k is in the reciprocal axes of the conventional cell."]}, "run_times": {"relaxation_and_ground_state": ["The learned potential PET-MAD, first guess at the structure, which DFT may not use (38 atoms): 41 s on 4 vCPUs (AMD EPYC).", "r²SCAN+rVV10 single point, 2 runs (38 atoms, spin-polarised): 8 s (36 k-points) and 11 s (30 k-points) on 16 vCPUs (AMD EPYC).", "r²SCAN+rVV10 relaxation, 5 runs (38 atoms): from 7 s (36 k-points, 2 steps) to 28 s (30 k-points, 17 steps) on 16 vCPUs (AMD EPYC), summing to 76 s.", "r²SCAN+rVV10 single point with band energies, 3 runs (38 atoms, 36 k-points): from 6 s (bands at 29 k-points) to 10 s (bands at 113 k-points) on 16 vCPUs (AMD EPYC), summing to 23 s.", "Together these used 34 vCPU-minutes."]}}